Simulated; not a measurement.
{"property": "how strain changes a point defect's energies", "host": "C11b MoSi2", "formula": "MoSi2", "defect": "Sc on a site of Mo", "symbol": "Sc_Mo", "method": "Plane-wave PAW DFT, in a supercell of 108 sites with 6×6×4 k-points, Methfessel–Paxton smearing of 0.2 eV and the defect's own symmetry, at 0 K and without vibrations, dispersion or spin–orbit coupling. It started on that site and was rattled and relaxed, and no other site was searched. PBEsol relaxed the atoms to 0.005 eV/Å without strain, and to 0.01 at each strain of the series. r²SCAN and RPBE each moved the atoms again, without strain. Each method has its own lattice and elastic constants, and its cutoff's middle is 390 eV in PBEsol, 450 eV in r²SCAN and 390 eV in RPBE. Each relaxed cell was searched for lower electronic states of that symmetry. A strained one starts from the unstrained structure and magnetic order, so another form may come lower under strain. Dipoles come from the stress less the perfect supercell's, averaged over the defect's own symmetry.", "known_error": "On about 4×4×4 k-points the main method (PBEsol, or RPBE in Fe, Co and Ni) missed 63 measured volumes of solutes and vacancies in elemental metals by just over 25% of their mean size on average, with every clear sign right, which narrowly fails a mark that was set beforehand. It was worst in iron and for both vacancies that were checked, whose contractions came out about twice the measured ones. No compound was checked. The series' departures from straight lines depend on the k-mesh, and are unsure.", "definitions": "Strain and stress are positive in tension. The conventional cell's a lies along x and its b in the plane of x and y, and tensors are listed as xx, yy, zz, yz, xz and xy. The elastic dipole is minus the formation energy's slope in the strain, with the atoms' chemical potentials fixed. The relaxation volume is that energy's slope in the pressure, where 1 Å³ is 6.24 meV/GPa. It's the crystal's change of volume at a fixed number of sites. An atom's listed neighbours are only its nearest, and may leave out bonds that are over about a tenth longer. Under biaxial strain the crystal is a film on the named plane with a free face, and under uniaxial stress a bar along the named direction with free sides, both by linear elasticity.", "notes": ["In this host the slopes under biaxial strain or uniaxial stress may depend on the k-mesh. In three of eight repeats on a finer k-mesh in non-cubic metals, a single defect's slope under biaxial strain or uniaxial stress moved by 12 to 17%, while its volume held."], "host_crystal": {"space_group": "I4/mmm", "a_b_c_Å": {"PBEsol": [3.19, 3.19, 7.82], "r²SCAN": [3.202, 3.202, 7.818], "RPBE": [3.231, 3.231, 7.904]}, "volume_per_atom_Å3": {"PBEsol": 13.27, "r²SCAN": 13.36, "RPBE": 13.75}, "bulk_modulus_GPa": {"PBEsol": 219, "r²SCAN": 218, "RPBE": 198}, "elastic_constants_in_PBEsol_GPa": {"C11": 416, "C12": 121, "C13": 95, "C33": 523, "C44": 206, "C66": 201}}, "structure_in_PBEsol": {"point_group_within_0.04_Å": "4/mmm", "in_words": "One Sc has 10 Si at 2.63 to 2.64 Å, and lies on a site of Mo, which in the perfect crystal has 10 neighbours at a mean 2.60 Å.", "nearest_atoms_Å": ["Sc 0.00 0.00 0.00", "Si 0.00 0.00 2.63", "Si 0.00 0.00 -2.63", "Si 1.62 -1.62 -1.31", "Si 1.62 -1.62 1.31", "Si -1.62 1.62 -1.31", "Si -1.62 1.62 1.31", "Si -1.62 -1.62 -1.31", "Si -1.62 -1.62 1.31", "Si 1.62 1.62 -1.31", "Si 1.62 1.62 1.31"]}, "Bader_charges_and_volumes_in_PBEsol": "Sc +1.17 e and 9.6 Å³; the perfect host's Mo +0.04 e and 14.7 Å³; the perfect host's Si -0.02 e and 12.6 Å³", "elastic_dipole_eV": {"PBEsol": [6.3, 6.3, 13.8, 0.0, 0.0, 0.0], "r²SCAN": [7.1, 7.1, 14.6, 0.0, 0.0, 0.0], "RPBE": [6.8, 6.8, 13.8, 0.0, 0.0, 0.0]}, "relaxation_volume_Å3": {"PBEsol": 6.2, "r²SCAN": 6.8, "RPBE": 7.2}, "slopes_of_the_formation_energy": {"meV_per_%_of_biaxial_strain": {"(0 0 1)": {"PBEsol": -76, "r²SCAN": -92, "RPBE": -88}}, "meV_per_%_of_strain_under_uniaxial_stress": {"[1 0 0]": {"PBEsol": -28, "r²SCAN": -35, "RPBE": -33}}}, "agreement_of_the_methods": "Each of the defect's volumes and slopes has 3 methods. Of the 3 that aren't close to zero, they agree on every sign, and their range is a median 17% of the largest size.", "series_in_PBEsol": {"hydrostatic_pressure": {"volume_change_%": [-1.5, 0.0, 1.5], "pressure_GPa": [3.39, 0.0, -3.16], "defect": {"change_in_formation_energy_meV": [126, 0, -129], "mean_distance_from_Sc_to_its_10_nearest_Si_Å": [2.624, 2.64, 2.656]}}, "biaxial_strain_on_(0 0 1)": {"strain_%": [-2.0, -1.0, 0.0, 1.0, 2.0], "stress_GPa": [-10.84, -5.22, 0.0, 4.82, 9.27], "volume_change_per_unit_strain": 1.64, "defect": {"change_in_formation_energy_meV": [113, 66, 0, -88, -200], "mean_distance_from_Sc_to_its_10_nearest_Si_Å": [2.607, 2.623, 2.64, 2.658, 2.677]}}, "uniaxial_stress_along_[1 0 0]": {"strain_%": [-1.0, 0.0, 1.0], "stress_GPa": [-3.78, 0.0, 3.65], "volume_change_per_unit_strain": 0.61, "defect": {"change_in_formation_energy_meV": [12, 0, -44], "mean_distance_from_Sc_to_its_10_nearest_Si_Å": [2.634, 2.64, 2.647]}}}, "run_times": ["PBEsol relaxation, in the DFT code (108 atoms): 34 s on 32 vCPUs (Intel Xeon).", "PBEsol relaxation and search for lower states of the perfect supercell, in the DFT code (108 atoms): 67 s on 32 vCPUs (AMD EPYC).", "PBEsol relaxation and search for lower states, in the DFT code (108 atoms): 407 s on 32 vCPUs (Intel Xeon).", "PBEsol relaxations and searches for lower states under strain of the perfect supercell, in the DFT code, 3 runs (108 atoms): 133 to 243 s each on 32 vCPUs (AMD EPYC).", "PBEsol relaxations and searches for lower states under strain, in the DFT code, 3 runs (108 atoms): 214 to 1,387 s each on 32 vCPUs (AMD EPYC, Intel Xeon).", "r²SCAN relaxation and search for lower states of the perfect supercell, in the DFT code (108 atoms): 162 s on 32 vCPUs (AMD EPYC).", "r²SCAN relaxation and search for lower states, in the DFT code (108 atoms): 256 s on 32 vCPUs (AMD EPYC).", "RPBE relaxation and search for lower states of the perfect supercell, in the DFT code (108 atoms): 75 s on 32 vCPUs (AMD EPYC).", "RPBE relaxation and search for lower states, in the DFT code (108 atoms): 290 s on 32 vCPUs (Intel Xeon)."]}